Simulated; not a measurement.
{"formula": "PmGdO2I2", "space_group": "P4mm", "property": "effective masses", "method": {"name": "r²SCAN+rVV10 without spin–orbit coupling or phonons, as the bare bands' conductivity masses, averaged over each edge's carriers at 300 K", "program": "Our DFT code and BoltzTraP2 26.3.1"}, "notes": ["A carrier's mass is the harmonic mean over directions.", "The distance to the next band is the least at one k-point, among the states within 0.1 eV of the edge.", "Spin–orbit coupling on its heavy atoms can change the masses markedly.", "Real 4f levels, which are left out, can lie within the gap, and then take the place of a band edge.", "The moments are held in their order, which a real crystal may have lost at 300 K. Another order, even of nearly the same energy, can halve or double a heavy mass.", "Values are capped at 50 mₑ. A heavier mass is only rough, and the interpolation's noise can make it far too light.", "The remaining notes are on the crystal's structure and ground state.", "Pm is calculated as trivalent, with its 4f electrons held in the core, so their moment and levels are left out. Its PAW file is pslibrary's, regenerated with an added f projector that was set by agreement with VASP.", "The gap in r²SCAN+rVV10 is usually too narrow, but the 4f levels that are left out, above all Pr's and Tb's, can really lie inside a wide gap, and make the real one narrower still.", "With spin–orbit coupling a gap in r²SCAN+rVV10 is usually too narrow, so it needn't be nearer the real one than the gap without.", "The ground state's values with spin–orbit coupling are our DFT code's without it, plus the changes that VASP finds in r²SCAN, since our DFT code can't add it with our PAW files that hold 4f electrons in the core.", "r²SCAN+rVV10 can choose the wrong magnetic order, or give one to a crystal that really has none."], "caution": "Some of these results are doubtful; see the notes after them.", "structure": {"cell": {"a": 3.999, "c": 9.203}, "sites": [["Pm", "1a", 0, 0, 0], ["Gd", "1b", 0.5, 0.5, 0.2469], ["O", "2c", 0.5, 0, 0.127], ["I", "1a", 0, 0, 0.4505], ["I", "1b", 0.5, 0.5, 0.7956]], "relaxed_in": "r²SCAN+rVV10", "starting_structure": "a calculated one from the Open Quantum Materials Database"}, "values": {"electron_mass_mₑ": 46, "electron_masses_by_direction_mₑ": {"in the ab plane": "over 50", "along c": 39}, "electron_density_of_states_mass_mₑ": 18, "effective_density_of_conduction_states_at_300_K_per_cm3": 2e+21, "distance_to_the_next_conduction_band_of_its_spin_eV": 0.02, "hole_mass_mₑ": 0.86, "hole_masses_by_direction_mₑ": {"in the ab plane": 0.65, "along c": 2.6}, "hole_density_of_states_mass_mₑ": 4.6, "effective_density_of_valence_states_at_300_K_per_cm3": 2.5e+20, "distance_to_the_next_valence_band_of_its_spin_eV": 0.0}, "ground_state": {"method": "r²SCAN+rVV10", "program": "our DFT code", "energy_above_hull_meV_per_atom": 2, "magnetic_order_without_the_4f_moments_of_Pm": "antiferromagnetic"}, "notes_on_the_results": {"notes": ["Electrons: 50 mₑ in the ab plane and 38.8 along c, with a harmonic mean of 45.8. Their density-of-states mass, with all bands and valleys, is 18.2 mₑ. At the edge's own wavevector, the next band of its spin lies 0.10 eV higher. Among the states within 0.1 eV of the edge, that vertical distance falls to about 0.02 eV.", "The conduction bottom is probably gadolinium's empty 4f level, as it chiefly was in 161 of the 162 similar crystals with such heavy electrons whose edges we analysed. The electrons' masses then depend strongly on where that level falls, and in one repeat a second code's was nearly three times as heavy.", "The magnetic cell is twice as large as the crystal's primitive cell. That folds the bands, so the next band can be the same one, brought from another wavevector.", "The remaining notes are on the crystal's structure and ground state.", "The ground state's band edges weren't searched for again with spin–orbit coupling, so its gap with that may be too wide."], "on_the_method": {"known_error": "We have no test on magnets or on bands as narrow as its electrons', whose masses depend strongly on the functional, and whose real carriers often hop as small polarons."}}, "run_times": {"this_property": ["Our DFT code, r²SCAN+rVV10 single point with band energies, 6 runs (12 atoms, 128 k-points, spin-polarised): from 22 s (bands at 30 k-points) to 1.9 min (bands at 320 k-points) on 16 vCPUs, summing to 4.2 min.", "Our DFT code, r²SCAN+rVV10 single point with band energies (12 atoms, 128 k-points, bands at 1 k-point, spin-polarised): 62 s on 4 vCPUs (Intel Xeon).", "BoltzTraP2, band interpolation and Boltzmann transport (12 atoms, 26 bands, 658 irreducible k-points): 16 s on 4 vCPUs (AMD EPYC).", "Together these used 73 vCPU-minutes."]}}